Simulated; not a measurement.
{"formula": "CsScVF6", "space_group": "Imma", "property": "effective masses", "method": {"name": "r²SCAN+U without spin–orbit coupling or phonons, as the bare bands' conductivity masses, averaged over each edge's carriers at 300 K", "program": "The DFT code and BoltzTraP2 26.3.1"}, "notes": ["A carrier's mass is the harmonic mean over directions.", "The distance to the next band is the least at one k-point, among the states within 0.1 eV of the edge.", "A density-of-states mass is that of one band with both spins which would hold as many carriers.", "The moments are held in their order, which a real crystal may have lost at 300 K. Another order, even of nearly the same energy, can halve or double a heavy mass.", "Values are capped at 50 mₑ. A heavier mass is only rough, and the interpolation's noise can make it far too light.", "These masses can depend strongly on the U, and with the same U two codes differed by a quarter in one of our tests. Real carriers in such a crystal may hop as small polarons, which are left out.", "Coordinates of k are in the reciprocal axes of the conventional cell.", "The remaining notes are on the crystal's structure and ground state.", "In our tests on five chlorides and bromides, the gap in r²SCAN with a U was up to 1.5 eV too narrow. We have tested no fluoride, whose gap may be several eV too narrow.", "r²SCAN+U can choose the wrong magnetic order, or give one to a crystal that really has none."], "caution": "Some of these results are doubtful; see the notes after them.", "structure": {"cell": {"a": 7.518, "b": 7.682, "c": 10.724}, "sites": [["Cs", "4e", 0, 0.25, 0.6092], ["Sc", "4a", 0, 0, 0], ["V", "4c", 0.25, 0.25, 0.25], ["F", "4e", 0, 0.25, 0.3277], ["F", "4e", 0, 0.25, 0.9364], ["F", "16j", 0.1918, 0.0521, 0.1233]], "relaxed_in": "r²SCAN+U (U = 1 eV on V)", "starting_structure": "a calculated one from the Alexandria database"}, "values": {"electron_mass_mₑ": 5.3, "electron_masses_by_direction_mₑ": {"along b": 1.9, "along c": 38, "along a": "over 50"}, "electron_density_of_states_mass_mₑ": 6.9, "effective_density_of_conduction_states_at_300_K_per_cm3": 4.5e+20, "conduction_bottom_at": "Γ", "distance_to_the_next_conduction_band_of_its_spin_eV": 0.04, "distance_to_the_conduction_bottom_of_the_other_spin_eV": 0.05, "hole_mass_mₑ": 6.2, "hole_masses_by_direction_mₑ": {"along a": 2.4, "along c": 23, "along b": 44}, "hole_density_of_states_mass_mₑ": 4.9, "effective_density_of_valence_states_at_300_K_per_cm3": 2.7e+20, "valence_top_at": "zone-boundary point k = (0, 0, 1)", "distance_to_the_next_valence_band_of_its_spin_eV": 0.18, "distance_to_the_valence_top_of_the_other_spin_eV": "over 3"}, "ground_state": {"method": "r²SCAN+U", "program": "dft", "energy_above_hull_meV_per_atom": 0, "magnetic_order": "ferromagnetic", "kind_of_order_is_decided_in_this_method": false}, "notes_on_the_results": {"notes": ["Electrons, whose edge lies at Γ: 1.89 mₑ along b, 37.5 along c and 72 along a, with a harmonic mean of 5.26. Their density-of-states mass, that of one band with both spins which would hold as many carriers as all their valleys do, is 6.88 mₑ. At the edge's own wavevector, the next band of its spin lies 0.07 eV higher. Among the states within 0.1 eV of the edge, that vertical distance falls to about 0.04 eV. The other spin's edge lies about 0.05 eV higher.", "Holes, whose edge lies at the zone-boundary point k = (0, 0, 1): 2.40 mₑ along a, 22.6 along c and 44.0 along b, with a harmonic mean of 6.21. Their density-of-states mass, that of one band with both spins which would hold as many carriers as all their valleys do, is 4.91 mₑ. At the edge's own wavevector, the next band of its spin lies 0.28 eV lower. Among the states within 0.1 eV of the edge, that vertical distance falls to about 0.18 eV. The other spin's edge lies about 5.38 eV lower.", "The gap of these bands, 1.62 eV, is well under HSE06's, 2.77, but HSE06 can overstate the gaps of such compounds, so either may be the nearer.", "The remaining notes are on the crystal's structure and ground state.", "The lowest calculated mixture of competing phases rests on the fitted energy of V, with which that metal's compounds are usually off by 0.1 eV for each of its atoms, and seldom by over 0.3. Alloys and other metal-rich compounds of V are left out in r²SCAN+U, and one of them might lower the mixture.", "The magnetic order is undecided, since the lowest states are too close to rank with confidence."], "on_the_method": {"known_error": "We have no test on magnets or on bands as narrow as its electrons' and holes', whose masses depend strongly on the functional and the U, and whose real carriers often hop as small polarons."}}, "run_times": {"this_property": ["r²SCAN+U single point with band energies, 5 runs (18 atoms, 128 k-points, spin-polarised): from 17 s (bands at 38 k-points) to 1.7 min (bands at 320 k-points) on 16 vCPUs, summing to 3.7 min.", "BoltzTraP2, band interpolation and Boltzmann transport (18 atoms, 18 bands, 498 irreducible k-points): 8 s on 4 vCPUs (AMD EPYC).", "Together these used 60 vCPU-minutes."]}}